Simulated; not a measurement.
{"formula": "Cs8Ta6O19", "space_group": "I4/m", "property": "effective masses", "method": {"name": "r²SCAN without spin–orbit coupling or phonons, as the bare bands' conductivity masses, averaged over each edge's carriers at 300 K", "program": "The DFT code and BoltzTraP2 26.3.1", "known_error": "We have no test on bands as narrow as its holes', whose masses depend strongly on the functional, and whose real carriers often hop as small polarons, while in our tests the electrons' masses of 12 semiconductors were 8% off HSE06's."}, "notes": ["A carrier's mass is the harmonic mean over directions.", "The distance to the next band is the least at one k-point, among the states within 0.1 eV of the edge.", "A density-of-states mass gives the effective density of states at 300 K, and can lie under the conductivity mass where a band isn't parabolic.", "Values are capped at 50 mₑ. A heavier mass is only rough, and the interpolation's noise can make it far too light.", "Coordinates of k are in the reciprocal axes of the conventional cell.", "The remaining notes are on the crystal's structure and ground state.", "In a wide-gap oxide of Ti, V, Nb, Ta, Mo or W, the gap in r²SCAN is typically 0 to 15% below the measured edge of absorption, by our tests."], "values": {"electron_mass_mₑ": 0.78, "electron_masses_by_direction_mₑ": {"in the ab plane": 0.81, "along c": 0.74}, "electron_density_of_states_mass_mₑ": 0.76, "effective_density_of_conduction_states_at_300_K_per_cm3": 1.7e+19, "conduction_bottom_at": "Γ", "distance_to_the_next_conduction_band_eV": 0.45, "hole_mass_mₑ": "over 50", "hole_masses_by_direction_mₑ": {"in the ab plane": "over 50", "along c": 40}, "hole_density_of_states_mass_mₑ": 27, "effective_density_of_valence_states_at_300_K_per_cm3": 3.5e+21, "valence_top_at": "zone-boundary point k = (0, 0, 1)", "distance_to_the_next_valence_band_eV": 0.0}, "structure": {"cell": {"a": 9.955, "c": 14.011}, "sites": [["Cs", "16i", 0.0819, 0.2842, 0.3511], ["Ta", "4e", 0, 0, 0.167], ["Ta", "8h", 0.108, 0.2125, 0], ["O", "2a", 0, 0, 0], ["O", "4e", 0, 0, 0.2966], ["O", "8h", 0.0826, 0.7377, 0], ["O", "8h", 0.2039, 0.3671, 0], ["O", "16i", 0.0913, 0.1745, 0.1395]], "relaxed_in": "r²SCAN", "starting_structure": "a measured one from the Crystallography Open Database"}, "ground_state": {"method": "r²SCAN", "program": "dft", "energy_above_hull_meV_per_atom": 0, "magnetic_order": "none"}, "notes_on_the_results": {"notes": ["The valence band comes within 0.02 eV of its top at Γ too.", "Holes, whose edge lies at the zone-boundary point k = (0, 0, 1): 81 mₑ in the ab plane and 39.7 along c, with a harmonic mean of 60. Their band comes within 0.02 eV of that edge at Γ, where the gap counts as direct. Their density-of-states mass, with all bands and valleys, is 26.7 mₑ. At the edge's own wavevector, the next band lies 0.02 eV lower. Among the states within 0.1 eV of the edge, that vertical distance falls to zero."]}, "run_times": {"this_property": ["r²SCAN single point with band energies, 5 runs (33 atoms, 16 k-points): from 13 s (bands at 14 k-points) to 97 s (bands at 320 k-points) on 16 vCPUs (AMD EPYC), summing to 4.4 min.", "r²SCAN single point with band energies (33 atoms, 16 k-points, bands at 1 k-point): 14 s on 4 vCPUs (AMD EPYC).", "BoltzTraP2, band interpolation and Boltzmann transport (33 atoms, 7 bands, 152 irreducible k-points): 3 s on 4 vCPUs (AMD EPYC).", "Together these used 72 vCPU-minutes."]}}